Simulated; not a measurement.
{"subject": "Segregation of Mo in place of Co to the coincidence interface of Si-terminated CoSi2(111) with two sheets of graphene", "series": ["Guests in place of Co at the coincidence interface of Si-terminated CoSi2(111) with two sheets of graphene, in which the guest changes", "Mo in place of Co at the interfaces of CoSi2 (fluorite), in which the other material or the faces that meet changes"], "method": "Plane-wave PAW r²SCAN+rVV10, at a cutoff of 510 eV, with no spin–orbit coupling, zero-point energy or entropy. The periodic cell has 192 sites and one guest for every 1.10 nm² of the interface, 11.3 Å from its images. Its size is fixed, and its second interface, whose atoms are held, is 13.9 Å away across the CoSi2. The learned potential PET-MAD proposed forms at the interface from 21 starts. r²SCAN+rVV10 relaxed 5 of those forms, mostly the likeliest to be lowest. The perfect crystal, in a cell of 96 sites, was searched likewise. Throughout, the perfect crystal included, the guest replaces one Co atom. It may prefer another sort of site, which isn't compared here. A guest beside a vacancy wasn't tried, and a large one may lie lower there. Nor was it tried on the sites of the C or inside that, where it may lie lower. Relaxations ran to 0.015 eV/Å, looser than the program's default, on 4 k-points with a Gaussian smearing of 0.25 eV. Each energy is a single point on 27 k-points, at a smearing of 0.15 eV, with a search for lower electronic states, extrapolated to no smearing. In those the program solves a few k-points and interpolates to the rest, which isn't its default, and the search's trials take a coarser mesh. The other cells' meshes are about as dense. The other methods are such single points on r²SCAN+rVV10's lowest structures, scaled to their own volume of CoSi2: rev-vdW-DF2 (390 eV, lengths × 1.0081) and RPBE+D4 (390 eV, lengths × 0.994). Neighbours are an element's atoms up to 1.25 times as far as its nearest. A segregation energy is a form's energy less that of the guest's lowest form in the perfect crystal, so a negative one means that the interface binds it. Whether the guest would dissolve or precipitate isn't tested.", "known_errors": "In our tests on 6 cases at interfaces, twice the area moved the lowest segregation energy by 0.04 eV on average (8% of the mean size, and at most 0.11 eV), and the change in the work of separation by 0.07 eV on average (8% of the mean size, and at most 0.18 eV). Harder searches on other potentials found a form over 0.05 eV lower, in the bulk or at the interface, in none of 20 random cases, and on the faces in 4 of 20. None of those tests had a compound wire or SiO2. ", "lab_check": "Too few measurements could be compared to pass or fail our segregation energies at interfaces. Against the only one, a loosely measured enthalpy at Al's interface with Al₂O₃, r²SCAN bound the guest too weakly, by 57% of the measured size.", "clean_interface": {"method": "r²SCAN+rVV10", "surface_cells_of_wire_and_partner": [3, 7], "angle_between_their_shortest_lattice_vectors_deg": 10.9, "wire_strain_percent": 0, "partner_principal_strains_percent": [0.1, 0.1], "wire_thickness_A": 13.9, "partner_thickness_A": 6.7, "wire_atoms_in_a_full_layer": 27, "wire_atoms_added_at_the_interface": 0, "wires_outer_layers": [{"atoms": 27, "spacing_from_the_partners_first_layer_A": 4.1}], "pairs_across_the_interface": {"Co-C": {"shortest_A": 4.15}, "Si-C": {"shortest_A": 3.4}}, "a_layer_of_the_wire": "It has 3 planes, over which its values are means. The outermost plane is 3.41 Å from the partner's first layer.", "work_of_separation_J_m2": 0.4, "work_of_parting_one_layer_within_the_wire_J_m2": 3.67, "found_by": "learned potentials' searches over translations and the number of the wire's formula units, with the lowest forms relaxed in r²SCAN+rVV10. The orientation and termination were chosen, and the interface was kept sharp."}, "doubts": ["Some of these results are doubtful; see the notes after them."], "in_the_perfect_crystal": [{"form": "off its site, with one Co site left empty 2.5 Å away", "r²SCAN+rVV10": {"site_without_the_guest": {"neighbours": "8 Si at a mean 2.30 Å", "Voronoi_volume_A3": 10.5}, "guest_off_that_site_A": 2.54, "guest_to_neighbours_A": {"Si": [2.39, 2.39, 2.39, 2.4, 2.51, 2.51, 2.51, 2.51], "Co": [2.68, 2.68, 2.68, 2.68, 2.71]}, "guest_Voronoi_volume_A3": 11.4, "largest_move_of_the_host_A": 0.19, "guest_Bader_charge_e": 0.1}}], "at_the_interface": [{"form": "in place of Co, 0.5 Å from the plane", "such_places_per_nm2": 8.2, "note": "The boundary slid or rebuilt around the guest, so this energy belongs to the cell's coverage and not to a lone atom.", "r²SCAN+rVV10": {"site_without_the_guest": {"neighbours": "7 Si at a mean 2.28 Å", "Voronoi_volume_A3": 12.6}, "guest_off_that_site_A": 2.86, "guest_to_neighbours_A": {"Si": [2.45, 2.47, 2.5, 2.57], "C": [2.45, 2.47, 2.47, 2.5, 2.53, 2.54], "Co": [2.8, 2.84]}, "guest_Voronoi_volume_A3": 13.8, "largest_move_of_the_host_A": 0.81, "guest_Bader_charge_e": 0.62, "segregation_energy_eV": -1.29}}, {"form": "in place of Co, 2.0 Å from the plane", "such_places_per_nm2": 8.2, "r²SCAN+rVV10": {"site_without_the_guest": {"neighbours": "7 Si at a mean 2.28 Å", "Voronoi_volume_A3": 12.6}, "guest_off_that_site_A": 0.64, "guest_to_neighbours_A": {"Si": [2.36, 2.42, 2.43, 2.57, 2.62, 2.64, 2.65], "Co": [3.2, 3.21, 3.96, 3.96, 4.0]}, "guest_Voronoi_volume_A3": 16.9, "largest_move_of_the_host_A": 0.5, "guest_Bader_charge_e": 0.07, "segregation_energy_eV": -0.68}}], "lowest_form": {"segregation_energy_eV": {"r²SCAN+rVV10": -0.68, "rev-vdW-DF2": -0.53, "RPBE+D4": -1.12}, "agreement": "The methods agree on the sign. In r²SCAN+rVV10, rev-vdW-DF2 and RPBE+D4 the interface binds the guest. They span 0.59 eV, or 53% of the largest."}, "cohesion": {"method": "The cell is parted between its two materials by 13 Å of vacuum, with a dipole correction, and relaxed. The change in the work of separation is the guest's energy on the faces less that in its lowest form at the interface (Rice and Wang's measure), so a positive one strengthens it and a negative one embrittles it. This is ideal brittle parting, with no plasticity, and it matters only as far as the guest gathers there. r²SCAN+rVV10 relaxed 4 of the potential's forms on the faces. The two materials stay joined at the cell's second interface.", "lab_check": "This sort missed its lab check, of the sign of a guest's effect on adhesion. With the guest in the lowest form that counted on either face, r²SCAN (in some cases r²SCAN+rVV10) had the right sign in 12 of 13 cases where it lowers a measured adhesion, and in 6 of 11 where it raises one (3 of 11 before we found values on oxides' faces unsound, and stopped counting them). With the guest kept on the wire's face those were 9 of 13 and 9 of 11. Most of the measurements are loose, and a bare face can be far more reactive than a real one.", "with_the_guest_on_the_face_of_the_wire": {"form": "in place of Co, 0.3 Å beneath the outermost plane of the face of CoSi2", "r²SCAN+rVV10": {"site_without_the_guest": {"neighbours": "7 Si at a mean 2.28 Å"}, "guest_off_that_site_A": 0.62, "guest_to_neighbours_A": {"Si": [2.37, 2.5, 2.51, 2.51, 2.6, 2.62, 2.76], "Co": [3.16, 3.31, 3.47]}, "largest_move_of_the_host_A": 0.89, "guest_Bader_charge_e": 0.14, "change_in_work_function_eV": -0.18, "segregation_energy_eV": -0.7}, "change_in_work_of_separation_eV_per_guest": {"r²SCAN+rVV10": -0.03, "rev-vdW-DF2": -0.01, "RPBE+D4": 0.06}, "at_this_coverage": {"r²SCAN+rVV10": {"J_m2": 0.0, "percent_of_the_clean_work": -1.1}}, "agreement": "In RPBE+D4 it raises the work of this parting, which may not be the easiest. In r²SCAN+rVV10 and rev-vdW-DF2 the value is within 0.05 eV of zero. They span 0.09 eV, or 150% of the largest."}, "with_the_guest_on_the_face_of_the_other_material": "No form there counted, so there's no value, though that parting may be the easier one."}, "structure": {"about": "The lowest form at the interface, relaxed in r²SCAN+rVV10, in Å, from the guest outwards. The interface is normal to z.", "cell": [[5.63, 9.751, 0.0], [-11.259, 0.0, 0.0], [0.0, 0.0, 20.642]], "atoms": "Mo 0.00 0.00 0.00; Si -1.61 0.93 -1.45; Si 0.67 2.28 0.49; Si -1.64 -1.72 0.49; Si 2.21 -1.28 0.28; Si 0.36 -0.21 -2.58; Si 2.26 0.86 -1.08; Si 0.39 -2.38 -1.08; Co -1.33 2.89 -0.40; Co -3.17 -0.29 -0.40; C 0.07 0.42 3.67; Si -3.30 1.90 0.22; C 1.15 -0.51 3.66; C -1.27 -0.04 3.66; Co 2.44 3.09 -0.41; Co -1.46 -3.66 -0.41; Co -1.49 0.86 -3.61; C 0.34 1.82 3.67; Co 2.25 0.83 -3.40; Co 0.41 -2.37 -3.40; Co 4.18 -0.27 -0.42; Co 2.32 -3.49 -0.42; C 0.88 -1.90 3.67; C -1.53 -1.43 3.67; Si 0.48 4.11 -1.21; Si -3.32 -2.47 -1.21; Si -1.43 3.03 -2.75; Si -3.35 -0.28 -2.75; C -0.46 -2.36 3.68; C 2.49 -0.04 3.66; C -2.34 0.89 3.66; C 1.68 2.28 3.67; C -0.73 2.75 3.67; Si 4.25 1.89 0.23; Si 0.48 -4.62 0.22; Si 2.33 3.01 -2.70; Si 0.43 1.92 -4.24; Si -1.45 -1.33 -4.24; Si -1.45 -3.53 -2.70; C 2.76 1.35 3.66; C -2.07 2.28 3.66; Si 2.28 -1.32 -4.20; Si 4.16 -0.25 -2.70; Si 2.30 -3.48 -2.70; Si 4.17 -2.41 -1.21; C 1.95 -2.83 3.66; C -2.87 -1.90 3.66; C 3.56 -0.97 3.65; C -3.68 0.42 3.65; C -0.73 -3.76 3.67; Si -5.15 -1.32 0.20; Si -3.25 4.07 -1.16; Si -5.15 0.78 -1.16; Co 0.45 4.08 -3.49; Co -3.31 -2.43 -3.49; C 3.29 -2.36 3.65; C -3.95 -0.97 3.66; C -0.46 4.14 3.66; C 1.95 3.68 3.67; Si -3.40 -4.54 0.24; Si -3.37 1.94 -4.25; C 4.10 1.82 3.65; C -3.14 3.21 3.65; C 1.68 -4.22 3.66; C -3.14 -3.29 3.67; C 0.88 4.60 3.67; Co 4.17 -2.41 -3.50; C 0.34 -4.68 3.66; C -2.07 -4.22 3.67; Si 4.30 4.02 -1.27; Si -1.45 0.84 -5.87; C 4.90 -0.50 3.65; C -4.75 1.35 3.65; Si 4.16 1.88 -4.21; Si 0.45 -4.55 -4.21; Si 0.43 -2.40 -5.73; Si 2.30 0.84 -5.74; Co -5.23 -3.48 -0.45; C 5.17 0.89 3.65; C 3.29 4.14 3.66; C 4.36 3.21 3.65; C -2.87 4.60 3.65; C -5.29 -1.43 3.66; Co -1.44 -1.34 -6.53; Co 6.13 2.96 -0.41; Co 0.44 1.93 -6.53; Co 4.21 4.06 -3.53; Si -5.20 -1.35 -4.23; Si -5.22 -3.49 -2.73; C -4.48 -3.75 3.66; C 0.16 0.53 6.99; Co 6.05 0.81 -3.47; Co 2.30 -1.32 -6.50; C -0.11 -0.86 7.00; Si -3.30 -4.60 -4.24; Si -3.32 -2.41 -5.79; Si 0.43 4.09 -5.79; C -0.91 1.46 7.00; C 1.50 0.99 7.00; C -5.55 -2.83 3.66; C -1.45 -1.33 7.00; C 0.97 -1.79 7.00; Si 6.09 2.98 -2.72; Si 0.44 -0.25 -7.30; C -2.25 0.99 7.00; C -2.52 -0.40 7.00; C 2.57 0.07 7.00; C 2.31 -1.33 7.00; Si 4.18 -2.41 -5.79; C -0.64 2.85 6.99; Co -3.34 1.93 -6.54; C 1.77 2.39 6.99; C -1.71 -2.72 7.00; C 5.70 3.67 3.65; C 0.70 -3.18 7.00; C 0.70 3.32 7.00; C -0.64 -3.65 6.99; Co 0.43 -4.56 -6.51; Co 4.17 1.92 -6.51; C -3.32 1.92 7.00; Si -3.33 -0.25 -7.30; Si -1.45 3.01 -7.30; C -3.86 -0.86 6.99; C 3.91 0.53 7.00; C 3.38 -2.26 7.00; C -1.71 3.78 7.00; C 6.78 2.75 3.65; C 3.11 2.85 7.00; Si -1.44 -3.50 -7.30; Si 2.31 3.01 -7.30; Si 4.18 4.09 -5.81; C -3.06 -3.18 7.00; C 1.77 -4.11 6.99; C -3.06 3.32 7.00; C 4.18 1.92 7.00; Si 2.30 -3.48 -7.30; Si 4.17 -0.24 -7.30; Si 6.05 0.84 -5.78; C -4.13 -2.26 7.00; Co -5.20 -1.33 -6.52; Si -7.06 -4.64 0.21; C -6.89 -3.29 3.65; C 3.11 -3.65 7.00; C 0.97 4.71 7.00; C -4.66 1.46 7.00; C -4.93 0.07 7.00; C 4.99 -0.40 6.99; Co -3.32 -4.57 -6.53; C 3.38 4.24 7.00; C -3.32 -4.58 7.00; Si -1.45 -1.33 -8.82; Si 0.43 1.92 -8.82; Si 2.31 -1.33 -8.82; C 5.52 2.39 7.00; C -5.47 -2.72 6.99; C -7.16 -4.68 3.65; Si -7.07 -4.58 -4.23; Co 7.95 4.10 -3.47; Co 0.43 -0.24 -9.58; Si -5.20 -3.49 -7.30; Si -3.32 1.92 -8.82; C 4.72 4.71 7.00; C -6.54 -1.79 7.00; C 5.79 3.78 6.99; C -5.74 -4.11 7.00; Si 6.05 3.02 -7.30; Si 0.43 -4.58 -8.82; Si 4.18 1.92 -8.82; Co -3.32 -0.25 -9.58; Co -1.45 3.01 -9.58; Co -1.45 -3.49 -9.58; Co 2.31 3.00 -9.58; Si -5.20 -1.33 -8.82; Si -1.45 0.84 -10.24; Co 2.31 -3.50 -9.58; Co 4.18 -0.24 -9.58; Si -3.32 -4.58 -8.82; Si 0.43 -2.41 -10.24; Si 2.30 0.84 -10.24; Si 7.93 4.09 -5.78; Co -7.08 -4.58 -6.52; C 7.13 4.24 7.00; C -7.08 -4.58 7.00; Si -3.32 -2.41 -10.24; Si 0.43 4.09 -10.24; Si 4.18 -2.41 -10.24; Co -5.20 -3.49 -9.58; Co 6.06 3.01 -9.58; Si 4.18 4.09 -10.24; Si 6.06 0.84 -10.24; Si -7.08 -4.58 -8.82; Si 7.93 4.09 -10.24"}, "notes_on_the_results": {"doubts": ["A form at the interface that relaxed about 0.6 eV lower isn't counted, since in it the host slid or rebuilt."]}, "run_times": ["r²SCAN+rVV10 stresses of the perfect crystal, for its lattice, in the DFT code (3 atoms): 8 s on 16 vCPUs (AMD EPYC).", "relaxations with the learned potential PET-MAD, which propose the guest's sites, 3 runs (96 to 192 atoms): 90 to 184 s each on 16 vCPUs (AMD EPYC, Intel Xeon).", "r²SCAN+rVV10 relaxation, 23 runs (96 to 192 atoms): 94 to 3,690 s each on 8 vCPUs (AMD EPYC, AMD EPYC 9755, Intel Xeon, Intel Xeon 6975P-C).", "r²SCAN+rVV10 single point, with a search for lower electronic states, in the DFT code, 2 runs (96 atoms): 521 to 682 s each on 8 vCPUs (AMD EPYC, Intel Xeon).", "rev-vdW-DF2 stresses of the perfect crystal, for its lattice, in the DFT code (3 atoms): 11 s on 16 vCPUs (AMD EPYC).", "rev-vdW-DF2 single point, with a search for lower electronic states, in the DFT code, 2 runs (96 atoms): 248 to 304 s each on 8 vCPUs (AMD EPYC).", "RPBE+D4 stresses of the perfect crystal, for its lattice, in the DFT code (3 atoms): 8 s on 16 vCPUs (AMD EPYC).", "RPBE+D4 single point, with a search for lower electronic states, in the DFT code, 2 runs (96 atoms): 206 to 268 s each on 8 vCPUs (AMD EPYC).", "r²SCAN+rVV10 single point, with a search for lower electronic states, in the DFT code (192 atoms): 673 s on 16 vCPUs (AMD EPYC).", "r²SCAN+rVV10 single point, with a search for lower electronic states, in the DFT code, 4 runs (192 atoms): 37 to 73 s each on one H100.", "rev-vdW-DF2 single point, with a search for lower electronic states, in the DFT code, 3 runs (192 atoms): 27 to 45 s each on one H100.", "rev-vdW-DF2 single point, with a search for lower electronic states, in the DFT code, 2 runs (192 atoms): 21 to 27 s each on one H200.", "RPBE+D4 single point, with a search for lower electronic states, in the DFT code, 3 runs (192 atoms): 24 to 30 s each on one H100.", "RPBE+D4 single point, with a search for lower electronic states, in the DFT code, 2 runs (192 atoms): 22 to 26 s each on one H200.", "r²SCAN+rVV10 single point, with a search for lower electronic states, in the DFT code (192 atoms): 79 s on one H200."]}